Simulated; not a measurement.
{"material": "SrGe on O-terminated diamond(001)", "family": "contacts to diamond", "design": {"semiconductor": "diamond", "face": "(001)", "contact": "SrGe", "termination": "O"}, "name": "SrGe on O-terminated diamond(001)", "semiconductor": "diamond", "semiconductor_face": "(001)", "contact": "SrGe", "contact_structure": "relaxed from COD 2311053", "contact_space_group": "Cmcm", "spin": "none, so any magnetic order is left out", "terminating_element": "O", "segregated_element": null, "method": "Periodic cells of alternating semiconductor and contact, each with two interfaces and its own orientation of the contact, which takes the strain. The learned potential PET-MAD chose each cell's endings and arrangement. Our DFT code then relaxed all but the semiconductor's middle in r²SCAN (PAW, 480 eV). A barrier joins r²SCAN's Fermi level to the bulk's HSE06 band edges through the electrostatic potential in that middle, with spin–orbit coupling in the valence edge. It and the interface energy are means of the cell's two interfaces. The interface energy is against the bulk semiconductor and the strained contact, whose strain energy is the learned potential's, at the chemical potentials given, which are in the middle of any range that is left free, and against the pure element for any added atoms. That with no reservoir has each cell at the potentials that favour it least, of those that the two crystals allow. A relaxation has settled once its forces are under 0.12 eV/Å and the next step promises under 0.03 eV, or once they are under 0.35 eV/Å and two steps have gained under 0.03 eV.", "check_against_measurements": {"summary": "This method failed its comparison with measurements on such contacts. Against published hole barriers of 38 contacts on bare or terminated diamond, it was 0.62 eV off (root mean square), and 0.31 eV too high on average. The difference between two contacts or terminations was 0.66 eV off, which ties with the 0.67 eV of predicting none. Compounds and interface energies are unchecked. That comparison came before terminated faces were made to keep their order, and a rerun of most of those cases was no better. The calculated gap is 5.30 eV, against a measured 5.47 (as quoted by Baumann and Nemanich, Journal of Applied Physics 83, 2072, 1998). So these values are this method's, and aren't known to be a real contact's.", "properties": {}}, "notes": ["with one cell, the barrier is that of the arrangement found, and another search could give a different one", "the interface energy includes the added atoms' binding, against their own gas or crystal, so it can be negative", "every interface is clean and at 0 K; the search lets the outer 3 to 4 Å of each crystal mix, which for a reactive metal can take up most or all of the contact, as that may be only 11 Å thick", "the search is short and can miss the lowest arrangement, and the barriers have no image lowering or band bending", "the k-mesh is shifted to leave out the zone's centre, so states at a band's very edge aren't sampled; a negative barrier means that the Fermi level lies in the band, and its size is rough", "VASP supplied the band edges' small steps from the k-mesh to the true extrema, and the spin–orbit shift", "each face has one terminating atom for each of its outer atoms, and the search favoured arrangements that keep that layer on it under the contact"], "electron_barrier_eV": 3.62, "hole_barrier_eV": 1.68, "hse06_band_gap_eV": 5.3, "interface_energy_J_per_m2": -3.64, "interface_energy_with_no_reservoir_J_per_m2": -3.33, "values_are": "means over the cells", "cells_without_a_result": 0, "barrier_standard_error_eV": 0.52, "barrier_standard_error_is": "from the 0.52 eV by which such a contact's cells usually scatter", "chemical_potentials_against_the_elements_eV": {"C": 0.0, "Sr": -0.73, "Ge": -0.73}, "cells": [{"contact_face": "(021)", "contact_strains_percent": [6.9, 4.2], "area_angstrom2": 38.0, "formula": "C120Ge6O12Sr8", "electron_barrier_eV": 3.62, "hole_barrier_eV": 1.68, "interface_energy_J_per_m2": -3.64, "k_mesh": [6, 4, 1], "largest_force_eV_per_angstrom": 0.274, "relaxation_settled": true, "thickest_mixed_layer_angstrom": 0.0, "contact_atoms": 14, "contact_atoms_over_3.6_angstrom_from_the_semiconductors": 10, "structure_from_the_learned_potential": {"lattice_angstrom": [[-5.035, 0.0, 0.0], [-2.518, -7.553, 0.0], [1.252, -1.384, 33.036]], "species": ["Sr", "Ge", "Ge", "Sr", "Sr", "O", "O", "O", "O", "O", "O", "C", "C", "C", "C", "C", "C", "C", "C", "C", "C", "C", "C", "C", "C", "C", "C", "C", "C", "C", "C", "C", "C", "C", "C", "C", "C", "C", "C", "C", "C", "C", "C", "C", "C", "C", "C", "C", "C", "C", "C", "C", "C", "C", "C", "C", "C", "C", "C", "C", "C", "C", "C", "C", "C", "C", "C", "C", "C", "C", "C", "C", "C", "C", "C", "C", "C", "C", "C", "C", "C", "C", "C", "C", "C", "C", "C", "C", "C", "C", "C", "C", "C", "C", "C", "C", "C", "C", "C", "C", "C", "C", "C", "C", "C", "C", "C", "C", "C", "C", "C", "C", "C", "C", "C", "C", "C", "C", "C", "C", "C", "C", "C", "C", "C", "C", "C", "C", "C", "C", "C", "O", "O", "O", "O", "O", "O", "Sr", "Sr", "Ge", "Ge", "Sr", "Sr", "Ge", "Ge", "Sr"], "cartesian_positions_angstrom": [[-3.78, -6.308, -13.401], [-6.296, -4.128, -12.292], [-1.255, -1.625, -11.978], [-3.777, -3.608, -9.919], [-6.294, -6.471, -9.883], [-5.05, -4.971, -8.445], [-2.502, -4.976, -8.445], [-0.028, -0.114, -8.277], [-2.493, -0.116, -8.278], [-1.251, -2.48, -7.877], [-3.768, -2.45, -7.857], [-5.437, -5.014, -7.167], [-2.115, -5.012, -7.167], [-5.03, -0.01, -7.057], [-2.524, -0.011, -7.058], [-2.489, -2.506, -7.041], [-5.057, -2.511, -7.041], [-2.475, -6.275, -6.279], [-5.081, -6.277, -6.278], [-2.476, -3.783, -6.24], [-5.075, -3.786, -6.239], [-5.041, -1.261, -6.2], [-2.507, -1.258, -6.197], [-3.778, -6.267, -5.39], [-3.775, -3.801, -5.382], [-6.296, -6.313, -5.322], [-3.775, -1.264, -5.315], [-1.258, -3.755, -5.306], [-1.255, -1.248, -5.302], [-3.777, -5.031, -4.471], [-3.776, -2.531, -4.454], [-3.776, -7.534, -4.456], [-6.295, -7.558, -4.435], [-6.294, -5.035, -4.44], [-1.259, -2.512, -4.424], [-5.036, -5.036, -3.561], [-5.036, -2.518, -3.561], [-2.518, -5.036, -3.561], [-2.518, -2.518, -3.561], [-2.518, 0.0, -3.561], [0.0, 0.0, -3.561], [-5.036, -3.777, -2.67], [-5.036, -1.259, -2.67], [-2.518, -3.777, -2.67], [-2.518, -1.259, -2.67], [-5.036, -6.294, -2.67], [-2.518, -6.294, -2.67], [-3.777, -6.294, -1.78], [-3.777, -3.777, -1.78], [-6.294, -6.294, -1.78], [-6.294, -3.777, -1.78], [-1.259, -1.259, -1.78], [-3.777, -1.259, -1.78], [-3.777, -5.036, -0.89], [-3.777, -2.518, -0.89], [-6.294, -5.036, -0.89], [-1.259, -2.518, -0.89], [-1.259, 0.0, -0.89], [-3.777, 0.0, -0.89], [-2.518, -7.553, 0.0], [-2.518, -5.036, 0.0], [-5.036, -7.553, 0.0], [-5.036, -5.036, 0.0], [-5.036, -2.518, 0.0], [-2.518, -2.518, 0.0], [-2.518, -6.294, 0.89], [-2.518, -3.777, 0.89], [-5.036, -6.294, 0.89], [-5.036, -3.777, 0.89], [-5.036, -1.259, 0.89], [-2.518, -1.259, 0.89], [-3.777, -1.259, 1.78], [-6.294, -6.294, 1.78], [-1.259, -1.259, 1.78], [-3.777, -6.294, 1.78], [-3.777, -3.777, 1.78], [-1.259, -3.777, 1.78], [-6.294, -7.553, 2.67], [-6.294, -5.036, 2.67], [-3.777, -7.553, 2.67], [-3.777, -5.036, 2.67], [-3.777, -2.518, 2.67], [-1.259, -2.518, 2.67], [-2.518, -2.518, 3.561], [-5.036, -7.553, 3.561], [-5.036, -2.518, 3.561], [-2.518, -7.553, 3.561], [-2.518, -5.036, 3.561], [-5.036, -5.036, 3.561], [-5.036, -3.775, 4.449], [-5.037, -6.296, 4.447], [-2.52, -3.78, 4.449], [-2.519, -6.296, 4.451], [-2.521, -1.257, 4.448], [-5.036, -1.256, 4.45], [-6.296, -3.782, 5.337], [-3.778, -3.78, 5.338], [-6.292, -6.295, 5.337], [-3.782, -6.298, 5.336], [-3.776, -1.25, 5.339], [-1.263, -1.255, 5.335], [-1.263, -2.514, 6.216], [-3.776, -2.513, 6.216], [-6.294, -5.044, 6.229], [-3.78, -5.045, 6.227], [-6.295, -7.546, 6.237], [-3.781, -7.55, 6.233], [-5.038, -2.519, 7.089], [-2.519, -5.036, 7.102], [-5.04, -0.0, 7.114], [-2.52, -2.497, 7.111], [-5.037, -5.055, 7.129], [-5.036, -7.551, 7.14], [-2.523, -3.768, 7.965], [-5.037, -1.282, 7.977], [-5.04, -3.782, 7.971], [-2.517, -6.277, 7.993], [-2.522, -1.228, 8.045], [-5.038, -6.32, 8.063], [-3.774, -3.769, 8.858], [-1.268, -3.77, 8.859], [-3.818, -1.252, 8.907], [-1.223, -1.252, 8.905], [-6.339, -6.309, 8.951], [-3.731, -6.308, 8.95], [-3.761, -2.524, 9.708], [-1.285, -2.524, 9.706], [-3.761, -5.015, 9.723], [-6.321, -5.016, 9.724], [-4.189, -0.019, 9.835], [-0.851, -0.019, 9.835], [-5.038, -2.588, 10.523], [-2.52, -2.537, 10.544], [-3.795, -4.917, 10.944], [-6.328, -4.918, 10.945], [-3.796, -0.093, 11.112], [-1.237, -0.087, 11.115], [-5.047, -6.214, 12.489], [-5.042, -1.541, 12.649], [-2.526, -3.462, 14.672], [-2.525, -0.959, 14.967], [-2.521, -6.318, 16.073], [-5.044, -2.794, 16.468], [-2.53, -0.698, 17.515], [-5.045, -5.756, 18.201], [-2.524, -3.674, 19.265]]}, "structure_relaxed_in_r2scan": {"lattice_angstrom": [[-5.035, 0.0, 0.0], [-2.518, -7.553, 0.0], [1.256, -1.34, 33.153]], "species": ["Sr", "Ge", "Ge", "Sr", "Sr", "O", "O", "O", "O", "O", "O", "C", "C", "C", "C", "C", "C", "C", "C", "C", "C", "C", "C", "C", "C", "C", "C", "C", "C", "C", "C", "C", "C", "C", "C", "C", "C", "C", "C", "C", "C", "C", "C", "C", "C", "C", "C", "C", "C", "C", "C", "C", "C", "C", "C", "C", "C", "C", "C", "C", "C", "C", "C", "C", "C", "C", "C", "C", "C", "C", "C", "C", "C", "C", "C", "C", "C", "C", "C", "C", "C", "C", "C", "C", "C", "C", "C", "C", "C", "C", "C", "C", "C", "C", "C", "C", "C", "C", "C", "C", "C", "C", "C", "C", "C", "C", "C", "C", "C", "C", "C", "C", "C", "C", "C", "C", "C", "C", "C", "C", "C", "C", "C", "C", "C", "C", "C", "C", "C", "C", "C", "O", "O", "O", "O", "O", "O", "Sr", "Sr", "Ge", "Ge", "Sr", "Sr", "Ge", "Ge", "Sr"], "cartesian_positions_angstrom": [[-3.78, -6.32, -13.479], [-6.28, -4.153, -12.34], [-1.261, -1.688, -12.013], [-3.77, -3.614, -9.901], [-6.29, -6.458, -9.865], [-5.046, -4.961, -8.436], [-2.496, -4.961, -8.435], [-0.009, -0.118, -8.303], [-2.505, -0.119, -8.302], [-1.253, -2.479, -7.893], [-3.77, -2.476, -7.849], [-5.431, -5.015, -7.158], [-2.113, -5.012, -7.156], [-5.025, -0.019, -7.078], [-2.523, -0.021, -7.077], [-2.479, -2.514, -7.046], [-5.062, -2.51, -7.047], [-2.477, -6.28, -6.288], [-5.073, -6.283, -6.286], [-2.478, -3.785, -6.237], [-5.071, -3.784, -6.242], [-5.039, -1.261, -6.205], [-2.51, -1.263, -6.205], [-3.775, -6.267, -5.4], [-3.776, -3.806, -5.376], [-6.293, -6.315, -5.333], [-3.775, -1.265, -5.316], [-1.255, -3.754, -5.306], [-1.257, -1.255, -5.311], [-3.776, -5.04, -4.471], [-3.776, -2.533, -4.457], [-3.776, -7.537, -4.464], [-6.294, -7.555, -4.442], [-6.294, -5.039, -4.445], [-1.259, -2.512, -4.427], [-5.036, -5.036, -3.561], [-5.036, -2.518, -3.561], [-2.518, -5.036, -3.561], [-2.518, -2.518, -3.561], [-2.518, 0.0, -3.561], [0.0, 0.0, -3.561], [-5.036, -3.777, -2.67], [-5.036, -1.259, -2.67], [-2.518, -3.777, -2.67], [-2.518, -1.259, -2.67], [-5.036, -6.294, -2.67], [-2.518, -6.294, -2.67], [-3.777, -6.294, -1.78], [-3.777, -3.777, -1.78], [-6.294, -6.294, -1.78], [-6.294, -3.777, -1.78], [-1.259, -1.259, -1.78], [-3.777, -1.259, -1.78], [-3.777, -5.036, -0.89], [-3.777, -2.518, -0.89], [-6.294, -5.036, -0.89], [-1.259, -2.518, -0.89], [-1.259, 0.0, -0.89], [-3.777, 0.0, -0.89], [-2.518, -7.553, 0.0], [-2.518, -5.036, 0.0], [-5.036, -7.553, 0.0], [-5.036, -5.036, 0.0], [-5.036, -2.518, 0.0], [-2.518, -2.518, 0.0], [-2.518, -6.294, 0.89], [-2.518, -3.777, 0.89], [-5.036, -6.294, 0.89], [-5.036, -3.777, 0.89], [-5.036, -1.259, 0.89], [-2.518, -1.259, 0.89], [-3.777, -1.259, 1.78], [-6.294, -6.294, 1.78], [-1.259, -1.259, 1.78], [-3.777, -6.294, 1.78], [-3.777, -3.777, 1.78], [-1.259, -3.777, 1.78], [-6.294, -7.553, 2.67], [-6.294, -5.036, 2.67], [-3.777, -7.553, 2.67], [-3.777, -5.036, 2.67], [-3.777, -2.518, 2.67], [-1.259, -2.518, 2.67], [-2.518, -2.518, 3.561], [-5.036, -7.553, 3.561], [-5.036, -2.518, 3.561], [-2.518, -7.553, 3.561], [-2.518, -5.036, 3.561], [-5.036, -5.036, 3.561], [-5.034, -3.776, 4.45], [-5.035, -6.296, 4.45], [-2.519, -3.781, 4.45], [-2.517, -6.296, 4.452], [-2.519, -1.257, 4.45], [-5.036, -1.256, 4.45], [-6.294, -3.782, 5.338], [-3.777, -3.781, 5.342], [-6.291, -6.298, 5.341], [-3.778, -6.306, 5.34], [-3.775, -1.255, 5.34], [-1.261, -1.26, 5.339], [-1.262, -2.519, 6.221], [-3.774, -2.516, 6.22], [-6.29, -5.044, 6.233], [-3.778, -5.05, 6.228], [-6.289, -7.55, 6.239], [-3.782, -7.557, 6.24], [-5.035, -2.527, 7.094], [-2.518, -5.036, 7.106], [-5.035, -0.0, 7.116], [-2.518, -2.507, 7.118], [-5.032, -5.05, 7.138], [-5.035, -7.552, 7.152], [-2.518, -3.772, 7.977], [-5.036, -1.288, 7.974], [-5.036, -3.781, 7.991], [-2.514, -6.277, 7.998], [-2.517, -1.236, 8.047], [-5.033, -6.318, 8.074], [-3.766, -3.77, 8.875], [-1.267, -3.77, 8.878], [-3.817, -1.25, 8.907], [-1.22, -1.252, 8.908], [-6.332, -6.309, 8.959], [-3.728, -6.309, 8.956], [-3.754, -2.519, 9.714], [-1.278, -2.52, 9.719], [-3.747, -5.014, 9.742], [-6.327, -5.017, 9.748], [-4.183, -0.022, 9.83], [-0.85, -0.021, 9.83], [-5.039, -2.582, 10.53], [-2.521, -2.519, 10.55], [-3.823, -4.912, 10.966], [-6.352, -4.923, 10.973], [-3.8, -0.107, 11.108], [-1.233, -0.095, 11.109], [-5.055, -6.235, 12.458], [-5.043, -1.536, 12.64], [-2.517, -3.326, 14.704], [-2.536, -0.868, 15.022], [-2.518, -6.249, 16.13], [-5.04, -2.723, 16.516], [-2.529, -0.688, 17.575], [-5.032, -5.675, 18.255], [-2.519, -3.648, 19.337]]}}], "notes_on_the_results": {"notes": ["the search could add or remove atoms at the chemical potentials given, as if from a reservoir, and the interface energy includes what that gained; had the two crystals been their only source, with pure elements left over, the same cells would give −3.33 J/m², or less if those elements reacted in turn"]}, "run_times": ["structure search with the learned potential PET-MAD (146 atoms): 1,053 s on 16 vCPUs (AMD EPYC).", "r²SCAN relaxation in our DFT code (146 atoms): 162 s on 16 vCPUs (Intel Xeon).", "r²SCAN single point in our DFT code (146 atoms): 271 s on 16 vCPUs (AMD EPYC)."]}